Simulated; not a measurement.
{"title": "Selective deposition: HfCl₄ [hafnium tetrachloride] on a layer of the inhibitor iPrOH [isopropanol] on bare W(110)", "layer": {"each_molecule_binds_by": "iPrOH → C₃H₇O* + ½ H₂", "molecules_in_the_full_cell": 6, "molecules_per_nm2": 4.0, "note": "The layer is taken as given here, whether or not it would form and last at a process's temperature."}, "notation": "A star marks what is bound to the surface, and an inhibitor's group is written as its formula in square brackets.", "series": [{"series": "Selective deposition: HfCl₄ [hafnium tetrachloride] on a layer of iPrOH [isopropanol] on each surface", "what_changes": "the surface"}, {"series": "Selective deposition: each precursor on a layer of iPrOH [isopropanol] on bare W(110)", "what_changes": "the precursor"}, {"series": "Selective deposition: HfCl₄ [hafnium tetrachloride] on a layer of each inhibitor on bare W(110)", "what_changes": "the inhibitor"}], "method": {"slab": "The slab was cut from the bulk crystal, with 4 atomic layers. The lowest 2 are held at the bulk's places. Its pattern was then repeated in a wider cell. Learned potentials proposed the layer's packing. For this record DFT relaxed all but the 42 held atoms of the slab's 150 (W₈₄C₁₈H₄₂O₆), in a periodic cell of 12.94 by 12.94 Å at 118° (1.48 nm²) that is 30 Å high. Those atoms and that height are the full layer's.", "dft": "Plane-wave PAW DFT, with a cutoff of 540 eV (around which the plane waves fade out), a 2×2 mesh of k-points shifted from Γ by 0.5 and 0.5 of a step, Gaussian smearing of 0.2 eV and a dipole correction. Each gas is one molecule in a box, at the same cutoff. Structures were converged on r²SCAN+rVV10's own forces, to 0.05 eV/Å, or at worst 0.1, unless a doubt says otherwise, by our optimiser, in which a learned potential only chooses the next point. Each energy is then a single point with a search for lower electronic states, magnetic ones included. The values in optB88-vdW and rev-vdW-DF2 are such single points on r²SCAN+rVV10's structures, and not those methods' own minima or saddles.", "search": "The structures were proposed by the potential PET-MAD (PET-MAD-S 1.6, learned from r²SCAN without spin), with D3(BJ) added. For binding, the whole precursor was dropped on the layer from up to 32 starts, and the lowest were briefly annealed with the layer. A reaction's own start counts as bound too, unless the potential's way in to it has a hump that would hinder it. A lower start behind such a hump is noted, or listed as a reaction if it binds by over 1.8 eV. Each search's energies count from the lowest, in DFT, of a few forms of the layer alone, among them any lower one that it had itself made. These reactions were searched, unless a note says otherwise: the sort that is fastest on the clean face and up to two others, at the roomiest places that the layer leaves, and the likeliest of a few sorts of attack on the inhibitor. For each, the precursor was lowered into the layer from up to 32 starts, held with its bonds half made, and annealed. The lowest structures were climbed to saddles, or scanned along those bonds. Where the top was low, the precursor was also drawn back out by stages, to look for a higher point on its way in. DFT then converged the best path's top and its products, but didn't follow the path between them. A saddle has a negative curvature in DFT along the reacting bonds, and may have soft unstable motions besides. Where none was reached, the top is a structure that springs held, without the springs' energy, which can lie above or below the true saddle. Where the way in has a top too, the values are for the one whose free energy at 500 K is estimated to be higher, and each rate takes whichever is higher by its own method and temperature. A second learned potential also annealed some of the best structures, and its structure is used where DFT found that clearly lower. A lower pose or path, or another reaction altogether, may exist.", "states": "All of these are r²SCAN+rVV10's, unless a key names another method. An atom's number is its place in the cell, and a bonded neighbour is any atom within about 1.3 times the sum of the covalent radii, which at a saddle can be a mere contact. Energies count from the surface before the step, with any arriving gas far away. The dipole is the whole cell's, and is positive where its positive end is on top. The room above a site is the mean distance to the inhibitors' nearest heavy atom from points 1.5, 3 and 4.5 Å above it, each counted up to 6 Å. Positions are those of the precursor and the atoms that hold it, with the vacuum along +z.", "rates": "Rates are by transition-state theory, from each named method's energies on r²SCAN+rVV10's structures, with a value for each temperature. The spread is the range of the methods' logarithms. rev-vdW-DF2 and optB88-vdW are close kin, so their agreement shows little. Gases are ideal, with their translation, rigid rotation, symmetry number and spin. Vibrations from the clean face are r²SCAN+rVV10's harmonic ones for the same sort of state without the inhibitor, so they leave out any entropy that crowding takes. Estimated vibrations come from a rule of ours, which turns a gas's rigid motions into soft vibrations and is fitted to calculated ones, so their prefactors are only typical ones. On 919 calculated states, most of them outside that fit, it misses the free energy's thermal part by 12% on average (about 13-fold in a rate at 280 °C), and by far more with bulky ligands, so it's shifted to match a like calculated state where there is one. Every site is taken to cover 0.2 nm², to match the calculated one, to ignore its neighbours and to trap each molecule that strikes it while it's empty. Desorption follows from that by detailed balance. “At once” marks a constant over kT/h, about 10¹³ s⁻¹, where this theory fails and no spread is given. A reaction's rate is how fast an unreacted site is converted for good, if that were its only reaction. A product can fall back until its by-product leaves, or until a further step uses it up, which is assumed to take a second. Only the time that a site spends unreacted is counted, so a rate can exceed that step's. The rate includes the wait for a molecule, so it can't exceed the collisions, and methods that all reach that limit may still differ on the barrier. Tunnelling, other conformers and a weakly bound molecule's free gliding are left out, so the spread isn't the whole error. These are single steps on an ideal face, and not rates of growth."}, "known_errors": ["This method's transition states missed our check against measurements: r²SCAN+rVV10 put 18 of 19, mostly of small molecules on silicon and metals, lower against the gas than experiments do, and was off by 0.38 eV on average (76% of their mean size, or 3.7 decades in a rate at 250 °C), and rev-vdW-DF2 by 0.30 eV (59%). A second check judged r²SCAN+rVV10's mean errors by pass marks that we fixed beforehand. Its measurements are mostly of small molecules, and its desorptions mostly of weakly bound ones, near 200 K. The 55 free-energy barriers to desorption from metals were 22% off, mostly too high, which passes, but is no better than guessing one value for all (rev-vdW-DF2 was 30% off, mostly too low, and misses). Without Au and Ag r²SCAN+rVV10's error is 32%, which would miss. The 31 on bare oxides and graphite were 18% off, which passes (rev-vdW-DF2 was 29% off, and misses). The 20 prefactors of desorption were 1.5 decades off, mostly too high, which only just passes, but is no better than guessing one value for all. The 16 free-energy barriers to a first reaction on metals were 26% off, mostly too low, which misses (rev-vdW-DF2 was 26% off, mostly too low, and misses). The 14 free-energy barriers to a layer's decomposition on metals were 51% off, mostly too high, which misses, and is no better than guessing one value for all (rev-vdW-DF2 was 50% off, and misses). The worst was four times too high, in a perfect layer that left its fragments no free site, and 3 more layers gave no value. The 10 chances that a precursor reacts at a collision were 4.2 decades off, too high in 8, which misses, and is no better than guessing one value for all (rev-vdW-DF2 was 4.0 decades off, too high in 8, and misses). About half of those references are our estimates from the dose that saturates a face, whereas the calculation is for its best site. The 12 chances that H₂ or CH₄ reacts at a collision with a metal were 1.6 decades off, too high in 12, which passes (rev-vdW-DF2 was 1.0 decades off, too high in 10, and passes). The 43 full layers' densities were 27% off, which misses. On metals the outcome was right for 42 of 43 molecules that react on heating, and 18 of 27 that leave whole, which misses. Another 5 of its slowest cases hadn't ended. No rate was checked for a precursor of Mo, Ru or Hf, on a native oxide, or for any precursor on a layer.", "The layer is one packing in a small periodic cell, on an ideal slab, and a missing molecule repeats in every cell. A real layer has a range of gaps, and boundaries and dirt, and can spread aside to make room. A co-reactant can also change it, as by hydrolysing a silane's remaining ligands. So these numbers don't say whether a real film grows. No barrier in a layer has been checked against a measurement.", "Forty cases on layers were searched again, from another seed and with twice the effort. In r²SCAN+rVV10, 76 bound states moved by 0.06 eV on average (5% of the binding), and three were lower by 0.2 to 0.9 eV. 126 reactions' tops moved by 0.15 eV (13% of their mean distance from the gas's level): 12 were lower by 0.2 to 1.3 eV, and 14 higher by 0.2 to 1.0. So the fastest rate at 250 °C moved over a hundredfold on 17 of 75 faces. Both searches share their potentials and their rules for sites, and can miss the same path.", "Outside the rates, energies are electronic ones, extrapolated to no smearing, with no zero-point, thermal or entropy terms and no spin–orbit coupling. They hold for this slab and coverage, and the slab's size wasn't varied for this case.", "These are calculated steps on ideal slabs, and no forecast of whether or where a film grows, even where the methods agree. A rule that we built on such steps called 22 of 50 published cases of selective deposition rightly (44%), where always saying “no selectivity” gets 25."], "on_the_full_layer": {"the_layer_alone": {"room_above_the_roomiest_site_Å": 2.6, "work_function_eV": 2.8, "dipole_e_Å": 1.85}, "binding": {"doubts": ["Some of these results are doubtful; see the notes after them."], "value": {"quantity": "adsorption energy of the whole precursor, which is negative where it binds", "eV": {"r²SCAN+rVV10": -0.38, "optB88-vdW": -0.49, "rev-vdW-DF2": -0.33}, "agreement": "The slab's 3 methods with dispersion agree on the sign, and span 0.16 eV, or 42% of r²SCAN+rVV10's value."}, "held_by": "no bond or hydrogen bond, going by distances", "shortest_distances_Å": {"its Hf to an inhibitor's H": 3.06}, "height_of_its_Hf_above_the_undisturbed_layer's_highest_heavy_atom_Å": 3.4, "bader_charge_of_the_bound_molecule_e": -0.05, "notes_on_the_results": {"doubts": ["The whole precursor also has a lower state between the inhibitors. In r²SCAN+rVV10 it lies at -0.80 eV from the gas, and a held structure on that way in at +0.33. The rates don't wait in it, and so may be too high where it's cool."]}}, "reactions": [{"sort": "scission of its Hf–Cl bond", "equation": "HfCl₄ → HfCl₃* + Cl*"}, {"sort": "an attack at the O that anchors the inhibitor, with a ligand going to the face's W", "equation": "[C₃H₇O]* + HfCl₄ → Cl* + [C₃H₇O]HfCl₃"}], "rates": {"celsius": [150, 250, 350], "gas_pressure_Pa": 10, "log10_collisions_with_a_site_per_second": [4.2, 4.1, 4.1], "the_whole_molecule": {"vibrations": "estimated", "entropy_of_adsorption_J_per_mol_K_at_250_C_and_1_bar": -164, "desorption": {"log10_rate_constant_per_second": {"r²SCAN+rVV10": ["at once", "at once", "at once"], "rev-vdW-DF2": ["at once", "at once", "at once"], "optB88-vdW": [12.0, 12.9, "at once"]}}, "log10_share_of_sites_taken_if_it_did_not_react": {"r²SCAN+rVV10": [-9.1, -9.8, -10.3], "rev-vdW-DF2": [-9.7, -10.3, -10.7], "optB88-vdW": [-7.8, -8.7, -9.3], "spread": [1.9, 1.6, 1.4]}}, "reactions": [{"equation": "HfCl₄ → HfCl₃* + Cl*"}, {"equation": "[C₃H₇O]* + HfCl₄ → Cl* + [C₃H₇O]HfCl₃, where the inhibitor's group is in square brackets", "vibrations": "estimated", "over_its_transition_state_from_the_bound_molecule": {"log10_prefactor_per_second_at_250_C": 11.3, "log10_rate_constant_per_second": {"r²SCAN+rVV10": [-3.2, -0.5, 1.4], "rev-vdW-DF2": [-4.3, -1.3, 0.7], "optB88-vdW": [-3.3, -0.5, 1.4], "spread": [1.1, 0.8, 0.7]}}, "log10_rate_per_site_per_second_if_it_were_the_only_reaction": {"r²SCAN+rVV10": [-12.4, -10.3, -8.8], "rev-vdW-DF2": [-14.0, -11.6, -9.9], "optB88-vdW": [-11.1, -9.2, -8.0], "spread": [2.9, 2.4, 1.9]}}]}}, "on_the_layer_with_one_molecule_missing": {"the_layer_alone": {"room_above_the_roomiest_site_Å": 3.2, "work_function_eV": 2.91, "dipole_e_Å": 1.75}, "binding": {"value": {"quantity": "adsorption energy of the whole precursor, which is negative where it binds", "eV": {"r²SCAN+rVV10": -0.37, "optB88-vdW": -0.47, "rev-vdW-DF2": -0.31}, "agreement": "The slab's 3 methods with dispersion agree on the sign, and span 0.16 eV, or 43% of r²SCAN+rVV10's value."}, "held_by": "no bond or hydrogen bond, going by distances", "shortest_distances_Å": {"its Hf to an inhibitor's H": 3.06}, "height_of_its_Hf_above_the_undisturbed_layer's_highest_heavy_atom_Å": 3.0, "bader_charge_of_the_bound_molecule_e": -0.02}, "reactions": [{"sort": "scission of its Hf–Cl bond", "equation": "HfCl₄ → HfCl₃* + Cl*", "outcome": "DFT converged a saddle. On the way in between the inhibitors, the potential found no hump that lay above both its own top of the reaction and a level 1.1 eV under the gas. That top lies below the bound precursor, so no barrier from there was found.", "doubts": ["Some of these results are doubtful; see the notes after them."], "values": [{"quantity": "energy of the saddle, from the layer and the gas apart", "eV": {"r²SCAN+rVV10": -2.57, "optB88-vdW": -2.25, "rev-vdW-DF2": -2.21}, "agreement": "The slab's 3 methods with dispersion agree on the sign, and span 0.36 eV, or 14% of r²SCAN+rVV10's value."}, {"quantity": "that top less the same reaction's on the clean face, each from its own reactants apart, in its own cell and at its own best site, which needn't be the same one", "eV": {"r²SCAN+rVV10": 0.45, "optB88-vdW": 0.19, "rev-vdW-DF2": 0.41}, "agreement": "The slab's 3 methods with dispersion agree on the sign, and span 0.26 eV, or 58% of r²SCAN+rVV10's value."}, {"quantity": "reaction energy with all the products on the surface, from the layer and the gas apart", "eV": {"r²SCAN+rVV10": -2.61, "optB88-vdW": -2.28, "rev-vdW-DF2": -2.26}, "agreement": "The slab's 3 methods with dispersion agree on the sign, and span 0.35 eV, or 13% of r²SCAN+rVV10's value."}], "states": [{"state": "the reaction's top", "energy_eV": -2.57, "lengths_Å": {"Hf140–Cl144": 2.89, "Cl144–W76": 2.82}, "height_of_its_Hf_above_the_undisturbed_layer's_highest_heavy_atom_Å": -1.3, "bonded_neighbours_Å": {"W76": "10 W at 2.68 to 3.17, Cl144 2.82", "Hf140": "O99 2.02, Cl141 2.42, Cl142 2.51, Cl143 2.68, Cl144 2.89, W67 2.86, W71 2.93, W72 3.09, W66 3.37", "Cl144": "W72 2.51, W76 2.82, Hf140 2.89"}, "bader_charges_e": {"W76": 0.11, "Hf140": 2.02, "Cl144": -0.68}, "work_function_eV": 3.53, "dipole_e_Å": 1.25}, {"state": "the products on the surface", "energy_eV": -2.61, "lengths_Å": {"Hf140–Cl144": 3.31, "Cl144–W76": 2.51}, "height_of_its_Hf_above_the_undisturbed_layer's_highest_heavy_atom_Å": -1.3, "bonded_neighbours_Å": {"W76": "Cl144 2.51, 10 W at 2.68 to 3.17", "Hf140": "O99 2.01, Cl141 2.40, Cl142 2.47, Cl143 2.63, W67 2.84, W71 2.91, W72 3.15, W66 3.30", "Cl144": "W76 2.51, W72 2.57"}, "bader_charges_e": {"W76": 0.21, "Hf140": 1.99, "Cl144": -0.66}, "work_function_eV": 3.45, "dipole_e_Å": 1.31}], "positions_Å": {"the reaction's top": "W66 5.49 -3.30 12.72; W67 5.21 -0.49 12.68; W72 7.70 0.49 12.68; W76 10.16 1.58 12.66; W83 2.77 -1.66 12.71; Hf140 6.64 -1.17 15.06; Cl141 6.35 -0.18 17.25; Cl142 5.62 -3.45 15.28; Cl143 3.99 -0.79 14.88; Cl144 8.68 0.86 14.95"}, "notes_on_the_results": {"doubts": ["Its saddle wasn't followed down to the reactants and the products."]}}], "not_searched": ["No further reaction was searched, since in the learned potential the precursor reacts freely with the face itself."], "rates": {"celsius": [150, 250, 350], "gas_pressure_Pa": 10, "log10_collisions_with_a_site_per_second": [4.2, 4.1, 4.1], "the_whole_molecule": {"vibrations": "estimated", "entropy_of_adsorption_J_per_mol_K_at_250_C_and_1_bar": -164, "desorption": {"log10_rate_constant_per_second": {"r²SCAN+rVV10": ["at once", "at once", "at once"], "rev-vdW-DF2": ["at once", "at once", "at once"], "optB88-vdW": [12.3, "at once", "at once"]}}, "log10_share_of_sites_taken_if_it_did_not_react": {"r²SCAN+rVV10": [-9.2, -9.9, -10.3], "rev-vdW-DF2": [-10.0, -10.5, -10.8], "optB88-vdW": [-8.1, -9.0, -9.5], "spread": [1.9, 1.5, 1.3]}}, "reactions": [{"equation": "HfCl₄ → HfCl₃* + Cl*", "vibrations": "from the clean face and estimated", "over_its_transition_state_from_the_bound_molecule": {"log10_rate_constant_per_second": {"r²SCAN+rVV10": ["at once", "at once", "at once"], "rev-vdW-DF2": ["at once", "at once", "at once"], "optB88-vdW": ["at once", "at once", "at once"]}}, "log10_reverse_rate_constant_per_second": {"r²SCAN+rVV10": [12.1, 12.2, 12.2], "rev-vdW-DF2": [12.1, 12.2, 12.3], "optB88-vdW": [12.2, 12.3, 12.3], "spread": [0.1, 0.1, 0.1]}, "log10_chance_that_a_colliding_molecule_reacts_before_it_leaves": {"r²SCAN+rVV10": [0.0, 0.0, 0.0], "rev-vdW-DF2": [0.0, 0.0, -0.6], "optB88-vdW": [0.0, 0.0, -0.4], "spread": [0.0, 0.0, 0.6]}, "log10_rate_per_site_per_second": {"r²SCAN+rVV10": [4.2, 4.1, 4.1], "rev-vdW-DF2": [4.2, 4.1, 3.5], "optB88-vdW": [4.2, 4.1, 3.7], "spread": [0.0, 0.0, 0.6]}}]}}, "run_times": ["annealing of the layer with the learned potential PET-MAD and D3(BJ), 2 runs (139 to 150 atoms): 350 to 552 s each on 16 vCPUs (AMD EPYC).", "search for the precursor's poses on the layer with the learned potential PET-MAD and D3(BJ), 2 runs (144 to 155 atoms): 504 to 637 s each on 16 vCPUs (AMD EPYC).", "search for the precursor's reaction in the layer with the learned potential PET-MAD and D3(BJ), 3 runs (144 to 155 atoms): 2,057 to 3,868 s each on 16 vCPUs (AMD EPYC, Intel Xeon).", "r²SCAN+rVV10 relaxation of a molecule in the DFT code, with the learned potential PET-MAD choosing the steps, 2 runs (5 to 15 atoms): 19 to 96 s each on 8 vCPUs (AMD EPYC, Intel Xeon).", "r²SCAN+rVV10 single point of a molecule in the DFT code, with a search for lower electronic states, 2 runs (5 to 15 atoms): 35 to 124 s each on 8 vCPUs (AMD EPYC, Intel Xeon).", "r²SCAN+rVV10 relaxation, with the learned potential PET-MAD choosing the steps, 19 runs (139 to 155 atoms): 101 to 1,354 s each on 16 vCPUs (AMD EPYC, Intel Xeon).", "anneals by molecular dynamics, and relaxations with a learned potential, and not DFT, 6 runs (144 to 155 atoms): 135 to 195 s each on one shared H100.", "r²SCAN+rVV10 single point, with a search for lower electronic states, 15 runs (139 to 155 atoms): 1,089 to 4,514 s each on 16 vCPUs (AMD EPYC, Intel Xeon).", "r²SCAN+rVV10 held relaxation, with the learned potential PET-MAD choosing the steps (155 atoms): 324 s on 16 vCPUs (AMD EPYC).", "r²SCAN+rVV10 search for a saddle in the DFT code, with the learned potential PET-MAD choosing the steps, 6 runs (144 to 155 atoms): 314 to 4,044 s each on 16 vCPUs (AMD EPYC, Intel Xeon).", "rev-vdW-DF2 single point, with a search for lower electronic states, 14 runs (139 to 155 atoms): 536 to 2,533 s each on 16 vCPUs (AMD EPYC, Intel Xeon).", "optB88-vdW single point, with a search for lower electronic states, 14 runs (139 to 155 atoms): 476 to 2,679 s each on 16 vCPUs (AMD EPYC, Intel Xeon).", "rev-vdW-DF2 single point of a molecule in the DFT code, with a search for lower electronic states, 2 runs (5 to 15 atoms): 25 to 101 s each on 8 vCPUs (AMD EPYC, Intel Xeon).", "optB88-vdW single point of a molecule in the DFT code, with a search for lower electronic states, 2 runs (5 to 15 atoms): 25 to 101 s each on 8 vCPUs (AMD EPYC, Intel Xeon)."]}